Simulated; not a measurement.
{"formula": "AgPtSbS3", "space_group": "P2_12_12_1", "property": "Mössbauer parameters", "of": {"nucleus": "121Sb"}, "method": {"name": "r²SCAN", "program": "dft", "known_error": "In our tests its isomer shifts missed 16 measured ones by 0.5 mm/s on average, and its quadrupole couplings missed 83 measured ones of various elements, three of them Sb's, by 10% in the median."}, "notes": ["The parameters are for atoms at rest. Velocities are for the γ ray of 37.13 keV. The coupling is eQVzz, for the ground level's tabulated quadrupole moment Q of −543 mb (Stone, IAEA, INDC(NDS)-0833, 2021).", "The isomer shift is against InSb, from the density at the nucleus by a straight line that is fitted to the measured shifts of 16 sites. In our tests that line put InSb itself at +0.47 mm/s, and not at zero. How well it ranks similar crystals hasn't been tested.", "Spin–orbit coupling is left out, which can move the gradients at and beside Pt and Sb. In our tests it moved some heavy elements' by next to nothing, and Bi's in Bi₂Se₃ by over half.", "The remaining notes are on the crystal's structure and ground state.", "r²SCAN puts Cu's and Ag's filled d levels too high, so such a compound's gap is typically 0.6 to 1.1 eV too narrow, and can close."], "values": {"sites": {"Sb": {"isomer_shift_mm_per_s": -5.08, "quadrupole_coupling_mm_per_s": 12.11, "Vzz_1e21_V_per_m2": -27.6, "asymmetry": 0.52, "Vzz_axis": "at 52° to its shortest bond (to S)"}}}, "structure": {"cell": {"a": 4.981, "b": 7.974, "c": 13.406}, "sites": [["Ag", "4a", 0.0443, 0.1394, 0.4407], ["Pt", "4a", 0.0153, 0.6112, 0.7458], ["Sb", "4a", 0.0199, 0.1511, 0.1297], ["S", "4a", 0.1854, 0.126, 0.9127], ["S", "4a", 0.2239, 0.356, 0.7121], ["S", "4a", 0.2159, 0.5941, 0.9019]], "relaxed_in": "r²SCAN", "starting_structure": "a calculated one from the Open Quantum Materials Database"}, "ground_state": {"method": "r²SCAN", "program": "dft", "energy_above_hull_meV_per_atom": 11, "magnetic_order": "none"}, "notes_on_the_results": {"notes": ["By Löwdin's projections, Sb's valence shell holds 1.84 s and 2.44 p electrons, of which the p orbital along the axis of Vzz holds 0.98 electrons, and the two across it 0.73 each on average. These counts move charge from anions to cations, so they compare only between sites with like neighbours, and to about 0.03 electron. In our tests such counts followed large changes of a gradient, but not always those of about 10%. In a few test crystals an s electron was worth about −19 mm/s of shift, and a p electron +1."]}, "run_times": {"this_property": ["r²SCAN single point with electric field gradients (24 atoms, 80 k-points): 22 s on 16 vCPUs (AMD EPYC).", "r²SCAN single point (24 atoms, 80 k-points): 35 s on 16 vCPUs (AMD EPYC).", "Together these used 15 vCPU-minutes."]}}